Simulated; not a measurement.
{"formula": "Ni7GaGe2", "space_group": "I4/mmm", "property": "optical response and colour of a metal", "method": {"name": "r²SCAN", "program": "dft", "known_error": "In our tests on 21 metals, its reflectance near 633 nm missed the measured one by 4 percentage points in the median, but by 19 to 28 in copper, TiN and AuAl₂, and in an earlier test by 38 in VN."}, "notes": ["The spectrum is that of independent particles, without local fields or spin–orbit coupling. The free electrons' damping isn't calculated, but taken as 0.1 eV. The transitions between bands are smeared by 0.1 eV, and their lifetimes, which would smooth peaks and dips, are left out.", "A reflectance is a flat surface's at normal incidence, and the colour is that of its mirror reflection in daylight. They and ε are means over polarisations. The film is free-standing and has that mean ε, and the sunlight is AM1.5G. The sphere is far smaller than the wavelength, and a value for a range is a mean over photon energy.", "The lowest plasmon is taken as the first energy at which ε₁ rises through zero with an ε₂ under 2, or under 5 if that zero is sharp. The strongest peak of energy loss can lie far higher. Over 8 eV ε₁ often grazes zero, so the plasmon can be many eV wide, and another zero could have counted. Its energy hasn't been tested against measurement."], "structure": {"cell": {"a": 3.701, "c": 17.95}, "sites": [["Ni", "2a", 0, 0, 0], ["Ni", "4d", 0, 0.5, 0.25], ["Ni", "8g", 0, 0.5, 0.0919], ["Ga", "2b", 0, 0, 0.5], ["Ge", "4e", 0, 0, 0.1702]], "relaxed_in": "r²SCAN", "starting_structure": "a calculated one from the Alexandria database"}, "values": {"unscreened_plasma_energy_of_free_electrons_eV": 3.57, "least_unscreened_plasma_energy_over_polarisations_eV": 3.35, "polarisation_of_plasmon_and_onset": "along c", "lowest_plasmon_eV": 16.51, "interband_onset_eV": null, "reflectance_percent": {"450 nm": 49, "550 nm": 58, "633 nm": 63, "650 nm": 64}, "permittivity_at_633_nm": {"ε1": -8.9, "ε2": 17}, "interband_ε2": {"0.5 eV": 109, "0.75 eV": 59, "1 eV": 57, "1.25 eV": 42, "1.5 eV": 27, "2 eV": 16, "3 eV": 9.6, "5 eV": 6.6}, "plasmonic_quality_−ε1/ε2_at_633_nm": 0.53, "colour_CIELAB": {"L*": 81, "a*": 2, "b*": 8, "C*": 9}, "sunlight_absorbed_by_an_opaque_piece_percent": 36, "daylight_through_a_10_nm_film_percent": 30, "width_of_hyperbolic_range_eV": 0.0, "absorption_of_a_small_sphere_in_water_um2_per_um3": {"400 to 700 nm": 21, "700 to 1350 nm": 4.0}, "mean_interband_ε2_from_800_to_2500_nm": 53}, "ground_state": {"method": "r²SCAN", "program": "dft", "energy_above_hull_meV_per_atom": 90, "magnetic_order": "none"}, "notes_on_the_results": {"notes": ["The free electrons' plasma energy is 3.57 eV (3.4 across c and 4.0 along c). The plasmon is given for light polarised along c, where the crystal conducts best. That polarisation's ε₁ first rises through zero at 0.31 eV, but with an ε₂ of 174 that is too damped to count as a plasmon. The lowest zero that is sharp, or has little loss, is the plasmon at 16.51 eV.", "Up to 8 eV, the mean ε₂ of the transitions between bands has a local peak of 150 at 0.4 eV. For light polarised along c, the ε₂ of the transitions between bands is already over 1 at 0.3 eV, the lowest energy that is looked at, so no onset is given. A clear window, in which it stays under 1 just above the plasmon, is looked for only where the plasmon lies under 5 eV.", "At 633 nm, depending on the polarisation, it reflects 61% across c and 68% along c, a contrast of 7 points.", "The absorption of a small sphere of it in water has no strong, clear peak between 0.5 and 5 eV, but rises to 70 μm² per μm³ by 5 eV. The sphere's plasmon needs ε₁ near −3.5 and a small ε₂.", "From 3.78 eV to 3.99 eV, ε₁ is negative for one polarisation and positive for another, and that is the widest of several such stretches. But to count as hyperbolic it has to be larger in size than ε₂ in both, and no such range is 0.05 eV wide. Within that stretch it comes nearest at 3.88 eV, where ε is 0.73 + 8.9i across c and −1.3 + 8.8i along c."]}, "run_times": {"this_property": ["r²SCAN single point with independent-particle optics (10 atoms, 576 k-points, 161 bands, k·p interpolation between the k-points): 3.6 min on 4 vCPUs (Intel Xeon)."]}}